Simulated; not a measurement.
{"formula": "Ru2HfSn", "space_group": "Fm-3m", "property": "relaxed structure and ground state", "method": {"name": "PBE", "program": "VASP 6.6.1", "in_general": "The crystal is relaxed with density functional theory in VASP, a plane-wave PAW code, using PBE, a GGA functional, with spin. DFT starts from a learned potential's guess (PET-MAD or PET-OMat) where that lies near the starting structure, and from the starting structure too where the guess goes far. A few collinear magnetic orders are tried wherever a moment survives, and the relaxation keeps the starting symmetry unless such an order lowers it. All this is at 0 K, for perfectly ordered crystals, without zero-point energy, spin–orbit coupling, a Hubbard U or long-range dispersion forces. VASP gives the energies, forces and stresses, and our own optimiser moves the atoms and the cell, with the stress corrected for the finite cutoff."}, "structure": {"cell": {"a": 6.445}, "sites": [["Ru", "8c", 0.25, 0.25, 0.25], ["Hf", "4a", 0, 0, 0], ["Sn", "4b", 0.5, 0.5, 0.5]], "relaxed_in": "PBE", "starting_structure": "a calculated one from the Materials Project", "before_relaxation": {"space_group": "Fm-3m", "cell": {"a": 6.402}, "sites": [["Ru", "8c", 0.25, 0.25, 0.25], ["Hf", "4a", 0, 0, 0], ["Sn", "4b", 0.5, 0.5, 0.5]]}}, "values": {"volume_Å3_per_atom": 16.73, "density_g_per_cm3": 12.39, "formation_energy_eV_per_atom": -0.593, "band_gap_eV": 0.0, "magnetic_order": "none"}, "notes_on_the_results": {"notes": ["Relaxed Ru₂HfSn: space group Fm-3m, 4 atoms in the primitive cell, 16.73 Å³ per atom, 12.39 g/cm³", "Neighbours: Ru has 4 Hf at 2.79 Å, 4 Sn at 2.79 Å and 6 Ru at 3.22 Å. Hf has 8 Ru at 2.79 Å and 6 Sn at 3.22 Å. Sn has 8 Ru at 2.79 Å and 6 Hf at 3.22 Å.", "Formation energy: −0.593 eV per atom, from hcp Ru (space group P6_3/mmc), hcp Hf (space group P6_3/mmc) and grey Sn (space group Fd-3m).", "Magnetism: no moments. No lower state came from starting with parallel spins.", "Band gap (PBE): none, as the valence and conduction bands overlap, by at least 0.24 eV. The density of states at the Fermi level, averaged over about 0.1 eV, is 0.06 per eV per atom."]}, "run_times": {"this_calculation": ["The learned potential PET-MAD, first guess at the structure, which DFT may not use (4 atoms): 13 s on 4 vCPUs (AMD EPYC).", "VASP, PBE single point, 3 runs (4 atoms, light settings): from 13 s (4×4×4 k-mesh, spin-polarised) to 23 s (7×7×7 k-mesh, spin-polarised) on 16 vCPUs, summing to 50 s.", "The learned potential PET-OMat, finite-difference Hessian to precondition DFT's relaxation, 2 runs (4 atoms): 10 s each on 4 vCPUs (AMD EPYC).", "VASP, PBE relaxation, 2 runs (4 atoms, 2 steps): 30 s (7×7×7 k-mesh) and 47 s (12×12×12 k-mesh) on 16 vCPUs (AMD EPYC).", "VASP, PBE single point with band energies (4 atoms, 9×9×9 k-mesh, bands at 259 k-points): 63 s on 16 vCPUs (AMD EPYC).", "Together these used 53 vCPU-minutes."]}}